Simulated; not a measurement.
{"formula": "SrCuW2O8", "space_group": "P-1", "property": "Bader charges", "method": {"name": "r²SCAN+U (U = 3 eV on Cu and 3 eV on W), with Bader's analysis of the density", "program": "our DFT code", "known_error": "In our tests on over 100 crystals, our DFT code's and VASP's mean charges of an element differed by 0.01 e in the median, and by about 0.3 e at most, in perchlorates, where our DFT code's match a calculation with all the electrons."}, "notes": ["Sites are numbered by element in the order of the structure's list, and are given only where an element's atoms differ by 0.05 e or more.", "A Bader charge is not an oxidation state: in a salt it's usually smaller, and in an alloy it also counts how the atoms share the space.", "Our own script averages the atoms' charges, and gives any maximum of the density on a bond between two like atoms of a non-metal or metalloid to those atoms.", "The values leave out spin–orbit coupling.", "The remaining notes are on the crystal's structure and ground state.", "In our tests on ten oxides and oxychlorides of divalent Cu, the gap in r²SCAN with a U missed measured ones by 0.4 eV on average, and was from 1.0 too narrow to 0.4 too wide.", "r²SCAN+U can choose the wrong magnetic order, or give one to a crystal that really has none."], "values": {"mean_charges_e": {"Sr": 1.71, "Cu": 1.28, "W": 3.14, "O": -1.16}, "charges_of_unlike_sites_e": {"O1": -1.21, "O2": -1.07, "O3": -1.12, "O4": -1.24}, "mean_basin_volumes_Å3": {"Sr": 17.7, "Cu": 11.2, "W": 9.1, "O": 14.5}}, "structure": {"cell": {"a": 4.865, "b": 5.901, "c": 6.516, "alpha": 71.41, "beta": 90.37, "gamma": 68.4}, "sites": [["Sr", "1a", 0, 0, 0], ["Cu", "1f", 0.5, 0, 0.5], ["W", "2i", 0.249, 0.5253, 0.6591], ["O", "2i", 0.1599, 0.3001, 0.4843], ["O", "2i", 0.2107, 0.3313, 0.9146], ["O", "2i", 0.2947, 0.7914, 0.7151], ["O", "2i", 0.3575, 0.6968, 0.3372]], "relaxed_in": "r²SCAN+U (U = 3 eV on Cu and 3 eV on W)", "starting_structure": "a calculated one from the Alexandria database"}, "ground_state": {"method": "r²SCAN+U", "program": "our DFT code", "energy_above_hull_meV_per_atom": 46, "magnetic_order": "antiferromagnetic"}, "run_times": {"this_property": ["Our DFT code, r²SCAN+U single point with Bader charges (24 atoms, 120 k-points, spin-polarised): 78 s on 16 vCPUs (AMD EPYC)."]}}